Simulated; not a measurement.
{"material": "amorphous SiO₂/largely crystalline HfO₂ with an oxide layer of 75% V and 25% W", "family": "dipole layers between amorphous silica and largely crystalline hafnia", "design": {"dopant": "W", "codopant": "V", "share": 75}, "added_cations_1e14_per_cm2": {"V": 5.44, "W": 1.81}, "method": "Learned potentials made this structure. NEP89 quenched the two films, and PET-MAD relaxed them, and then, with every mass set to 25 u, melted the middle of the stack at 5000 K, held it at 3200 K for 4.5 ps, cooled it to 1400 K in 9 ps and then to 100 K, and relaxed it. r²SCAN at 500 eV (PAW, Γ point, dipole correction) then relaxed it for up to 12 steps, towards 0.12 eV/Å. Atoms tagged 0 stayed where the potentials put them, and those tagged 2 moved as one body. The undoped stacks' and crystalline oxides' values were calculated beforehand in the DFT code, with the same PAW files. A threshold shift is the vacuum step of a blank, which is the same stack with a layer of HfO₂, less this stack's.", "check_against_measurements": "This method missed its check: for six elements, differences between mean shifts were 0.32 V off, where 0.25 was allowed and predicting no change gives 0.44. That supports a large change's direction, and not its size. The other quantities are unchecked. No measured shift was compared for V. No measured shift was compared for W.", "limits": "There is no silicon channel, gate metal or fixed charge, and the layer was put at the interface by hand. The potentials have no explicit long-range electrostatics. PET-MAD's energies favour large dipoles more than r²SCAN's do, so it probably exaggerates differences between layers. The slab's free faces can set its gap. The melt's height is fixed by an assumed volume for each oxide, which the added thickness mostly repeats.", "note": "This is one small glass. Its step scatters from glass to glass by 0.6 to 1.2 V, depending on the layer, so only the mean of many is a prediction. A state's shares are as the DFT code divides it among the atoms, and another division would give other shares.", "zero_of_the_shifts": "The blank only adds HfO₂ to HfO₂, which should shift nothing, yet its vacuum step lies 0.26 ± 0.05 V from that of the stack with no layer, for an unknown cause. So the zero of these shifts is unsure by about that much, and those from the blank were mostly more negative than the measured ones. This layer's mean shift is negative from the blank and positive from the stack with no layer, so the calculation doesn't show which way it moves a threshold.", "threshold_shift_of_all_cells_V": {"mean": -0.19, "standard_error": 0.072, "cells": 119, "mean_from_the_stack_with_no_layer": 0.081}, "r2SCAN": {"vacuum_step_hafnia_less_silica_eV": -0.984, "slab_gap_eV": 1.805, "highest_filled_state_shares": {"O": 0.95, "Si": 0.0, "Hf": 0.05, "V": 0.0, "W": 0.0}, "lowest_empty_state_shares": {"O": 0.25, "Si": 0.0, "Hf": 0.01, "V": 0.71, "W": 0.04}, "threshold_shift_V": -0.014, "largest_force_left_eV_per_angstrom": 0.109, "dopants": {"V": {"effective_coordination_number": 3.68, "oxygen_bond_angstrom": 1.723, "share_of_its_oxygens_on_Si": 0.05, "share_of_its_oxygens_on_Hf": 0.45}, "W": {"effective_coordination_number": 4.57, "oxygen_bond_angstrom": 1.833, "share_of_its_oxygens_on_Si": 0.1, "share_of_its_oxygens_on_Hf": 0.4}}, "Si_O_Si_bridges": 47, "oxygens_on_one_Si": 2, "O_O_bonds": 0}, "structure_from_the_learned_potentials": {"cell_angstrom": [10.5, 10.5, 30.0], "elements": "O O Si Si Si Si O Si O O O Si O O O O O O O O Si Si Si Si O O O O O O O Si O O O O O O Si O Si O O O Si Si Si Si O O Si Si Si O O O Si O O O O O O Si Si Si O O O O O O Hf O O O Hf O Hf O O Hf Hf O Hf O O O O Hf O Hf Hf O O O O O O O O O O O O O O O O Hf O O Hf Hf O Hf O O O O Hf Hf Hf O Hf Hf Hf Hf O O O O O O Hf O O O O Hf Hf O O Hf O O V O O O V O O O O O V O O O W O O O V V O O O O O W V", "tags": "01000011111001110101001001000010001001101101101111101111101100010011000011211122222122212221112211222121211111121222211212121221121122211211212111111111111111111111111111111", "positions_angstrom": [[1.488, 1.186, 6.855], [3.73, 1.558, 9.71], [5.208, 3.607, 6.199], [2.001, 6.512, 8.42], [0.108, 1.765, 7.55], [2.524, 10.424, 6.629], [0.391, 3.929, 10.909], [8.301, 1.175, 11.674], [3.566, 3.448, 11.599], [4.054, 0.807, 12.188], [7.146, 2.298, 11.907], [10.142, 4.735, 7.85], [2.964, 9.984, 8.148], [10.119, 8.929, 9.964], [4.58, 9.637, 10.228], [8.278, 0.224, 15.824], [0.076, 7.246, 5.056], [8.178, 10.45, 12.724], [6.92, 10.474, 6.068], [5.846, 9.363, 12.55], [5.449, 0.636, 6.402], [6.545, 5.991, 6.341], [4.264, 4.908, 11.502], [3.738, 6.014, 6.064], [5.057, 3.62, 7.816], [6.621, 3.817, 9.842], [7.717, 6.801, 5.585], [5.443, 2.107, 5.722], [2.614, 6.814, 5.232], [1.752, 9.341, 5.697], [1.882, 7.285, 9.825], [5.653, 4.68, 8.879], [9.348, 0.839, 7.04], [1.266, 7.563, 7.424], [7.714, 8.567, 10.868], [9.539, 5.99, 7.029], [3.376, 6.123, 7.649], [3.397, 8.717, 12.444], [9.598, 4.865, 10.596], [9.103, 8.836, 6.17], [4.464, 9.764, 11.86], [0.239, 1.816, 9.184], [10.342, 3.314, 7.069], [9.746, 1.839, 11.762], [6.962, 3.845, 11.424], [9.23, 7.217, 5.985], [3.307, 1.9, 11.239], [7.409, 9.051, 12.401], [4.536, 5.3, 9.929], [9.141, 4.466, 9.088], [0.403, 2.305, 10.744], [4.172, 0.146, 9.027], [2.525, 7.402, 12.682], [8.372, 4.617, 11.617], [9.95, 6.426, 10.602], [1.045, 7.777, 12.092], [0.466, 7.666, 10.586], [7.96, 9.428, 8.265], [1.727, 1.658, 11.365], [8.271, 0.503, 10.192], [6.523, 4.466, 5.773], [3.907, 4.44, 5.636], [3.986, 0.092, 5.882], [8.543, 9.452, 9.781], [1.427, 7.761, 5.807], [8.323, 10.082, 6.838], [5.751, 4.655, 12.162], [3.308, 6.048, 12.195], [5.176, 6.732, 5.874], [1.083, 5.178, 8.46], [6.45, 5.825, 7.992], [5.37, 0.556, 8.021], [7.532, 1.719, 20.828], [7.812, 5.143, 14.568], [7.563, 4.179, 23.122], [0.814, 8.546, 19.859], [8.525, 7.043, 17.533], [9.31, 5.503, 21.236], [7.564, 7.96, 24.501], [0.568, 6.713, 22.92], [4.063, 4.185, 23.132], [5.814, 5.296, 23.405], [4.061, 7.963, 24.507], [9.208, 8.049, 21.078], [5.814, 0.052, 23.414], [0.563, 4.184, 23.131], [9.313, 1.414, 24.894], [9.091, 4.882, 17.22], [2.312, 1.419, 24.901], [4.063, 2.715, 24.525], [5.813, 1.416, 24.891], [0.462, 6.876, 20.867], [7.492, 6.902, 20.8], [4.038, 4.125, 20.025], [2.313, 9.111, 24.938], [2.313, 3.864, 24.944], [2.19, 0.445, 21.309], [0.659, 0.378, 19.15], [9.31, 3.859, 24.943], [0.566, 9.438, 23.121], [4.056, 1.466, 22.938], [9.753, 8.811, 17.544], [2.312, 6.669, 24.885], [5.819, 2.458, 21.226], [7.562, 1.461, 22.936], [7.193, 2.431, 18.736], [9.183, 2.897, 20.762], [7.748, 8.268, 19.003], [0.409, 5.631, 19.254], [4.246, 6.437, 20.646], [7.156, 7.297, 16.204], [4.051, 6.714, 22.921], [9.387, 9.537, 19.671], [0.565, 7.961, 24.506], [5.815, 9.107, 24.933], [2.313, 0.057, 23.419], [7.563, 9.434, 23.115], [6.191, 10.282, 17.634], [5.901, 8.092, 21.095], [4.061, 9.438, 23.122], [2.485, 9.847, 19.65], [0.563, 2.714, 24.526], [3.907, 2.193, 20.852], [9.314, 6.664, 24.873], [0.524, 1.732, 20.728], [9.313, 5.295, 23.405], [2.313, 5.301, 23.41], [5.643, 9.257, 19.485], [7.164, 10.385, 20.28], [5.816, 3.861, 24.944], [1.94, 7.915, 17.044], [2.258, 5.771, 21.201], [5.811, 6.667, 24.872], [0.565, 1.466, 22.939], [7.563, 2.712, 24.522], [2.999, 6.084, 18.718], [9.464, 0.372, 21.25], [9.312, 9.104, 24.931], [8.708, 0.525, 18.177], [9.332, 4.396, 19.401], [9.315, 0.051, 23.414], [0.343, 9.546, 15.3], [7.562, 6.708, 22.918], [2.152, 4.304, 19.422], [4.524, 9.922, 15.343], [2.082, 7.29, 14.284], [4.404, 0.151, 16.724], [3.412, 8.296, 20.39], [7.888, 5.795, 19.088], [7.913, 7.927, 13.45], [7.08, 6.77, 14.52], [5.953, 5.544, 21.31], [3.886, 9.29, 17.97], [1.969, 3.112, 21.155], [5.437, 1.748, 16.607], [4.218, 6.646, 16.36], [9.672, 10.472, 16.685], [5.236, 7.218, 18.796], [2.794, 0.91, 16.715], [10.128, 3.739, 14.906], [0.952, 7.907, 15.603], [2.061, 3.565, 17.182], [2.724, 1.984, 19.038], [10.054, 6.849, 15.837], [3.795, 7.271, 17.729], [8.799, 4.143, 15.645], [4.432, 0.326, 20.022], [7.863, 2.686, 16.099], [5.586, 6.71, 14.059], [0.18, 1.366, 16.643], [0.406, 3.021, 18.971], [7.136, 1.427, 17.25], [1.678, 2.039, 17.614]]}, "structure_after_r2SCAN": {"cell_angstrom": [10.5, 10.5, 30.0], "elements": "O O Si Si Si Si O Si O O O Si O O O O O O O O Si Si Si Si O O O O O O O Si O O O O O O Si O Si O O O Si Si Si Si O O Si Si Si O O O Si O O O O O O Si Si Si O O O O O O Hf O O O Hf O Hf O O Hf Hf O Hf O O O O Hf O Hf Hf O O O O O O O O O O O O O O O O Hf O O Hf Hf O Hf O O O O Hf Hf Hf O Hf Hf Hf Hf O O O O O O Hf O O O O Hf Hf O O Hf O O V O O O V O O O O O V O O O W O O O V V O O O O O W V", "tags": "01000011111001110101001001000010001001101101101111101111101100010011000011211122222122212221112211222121211111121222211212121221121122211211212111111111111111111111111111111", "positions_angstrom": [[1.488, 1.186, 6.855], [3.73, 1.547, 9.717], [5.208, 3.607, 6.199], [2.001, 6.512, 8.42], [0.108, 1.765, 7.55], [2.524, 10.424, 6.629], [0.41, 3.911, 10.899], [8.314, 1.156, 11.66], [3.593, 3.422, 11.608], [4.087, 0.781, 12.186], [7.155, 2.274, 11.875], [10.142, 4.735, 7.85], [2.964, 9.984, 8.148], [10.138, 8.91, 9.99], [4.616, 9.634, 10.21], [8.671, 0.181, 15.83], [0.076, 7.246, 5.056], [8.181, 10.434, 12.708], [6.92, 10.474, 6.068], [5.872, 9.298, 12.535], [5.449, 0.636, 6.402], [6.545, 5.991, 6.341], [4.292, 4.878, 11.504], [3.738, 6.014, 6.064], [5.057, 3.62, 7.816], [6.636, 3.817, 9.826], [7.717, 6.801, 5.585], [5.443, 2.107, 5.722], [2.614, 6.814, 5.232], [1.752, 9.341, 5.697], [1.889, 7.277, 9.829], [5.653, 4.68, 8.879], [9.348, 0.839, 7.04], [1.266, 7.563, 7.424], [7.728, 8.543, 10.855], [9.539, 5.99, 7.029], [3.376, 6.123, 7.649], [3.415, 8.702, 12.386], [9.617, 4.849, 10.598], [9.103, 8.836, 6.17], [4.504, 9.743, 11.84], [0.248, 1.803, 9.183], [10.342, 3.314, 7.069], [9.756, 1.826, 11.751], [6.982, 3.824, 11.405], [9.23, 7.217, 5.985], [3.323, 1.877, 11.252], [7.443, 9.018, 12.394], [4.54, 5.28, 9.931], [9.148, 4.469, 9.092], [0.421, 2.288, 10.742], [4.172, 0.146, 9.027], [2.583, 7.377, 12.679], [8.393, 4.587, 11.614], [9.968, 6.408, 10.618], [1.081, 7.712, 12.126], [0.487, 7.645, 10.618], [7.96, 9.428, 8.265], [1.741, 1.64, 11.372], [8.294, 0.482, 10.184], [6.523, 4.466, 5.773], [3.907, 4.44, 5.636], [3.986, 0.092, 5.882], [8.56, 9.432, 9.777], [1.427, 7.761, 5.807], [8.323, 10.082, 6.838], [5.78, 4.632, 12.15], [3.356, 6.024, 12.195], [5.176, 6.732, 5.874], [1.083, 5.178, 8.46], [6.45, 5.825, 7.992], [5.37, 0.556, 8.021], [7.916, 1.64, 20.818], [8.158, 5.122, 14.563], [7.958, 4.089, 23.112], [1.204, 8.5, 19.906], [8.851, 6.991, 17.521], [9.721, 5.417, 21.224], [7.959, 7.87, 24.491], [0.964, 6.623, 22.909], [4.459, 4.095, 23.121], [6.209, 5.205, 23.395], [4.457, 7.873, 24.496], [9.588, 7.959, 21.062], [6.209, -0.039, 23.403], [0.959, 4.094, 23.121], [9.708, 1.324, 24.883], [9.479, 4.839, 17.207], [2.708, 1.329, 24.891], [4.458, 2.625, 24.515], [6.209, 1.326, 24.881], [0.853, 6.806, 20.864], [7.869, 6.816, 20.8], [4.437, 4.01, 19.98], [2.709, 9.021, 24.928], [2.709, 3.773, 24.934], [2.574, 0.346, 21.296], [1.032, 0.31, 19.108], [9.705, 3.769, 24.933], [0.962, 9.348, 23.111], [4.451, 1.376, 22.928], [10.125, 8.755, 17.551], [2.707, 6.578, 24.874], [6.217, 2.382, 21.257], [7.957, 1.371, 22.926], [7.469, 2.317, 18.715], [9.563, 2.814, 20.703], [8.107, 8.212, 18.998], [0.814, 5.582, 19.239], [4.642, 6.373, 20.639], [7.449, 7.254, 16.221], [4.447, 6.624, 22.91], [9.753, 9.457, 19.679], [0.961, 7.871, 24.496], [6.211, 9.017, 24.923], [2.709, -0.033, 23.408], [7.959, 9.344, 23.104], [6.551, 10.209, 17.617], [6.275, 8.004, 21.09], [4.457, 9.348, 23.111], [2.862, 9.79, 19.624], [0.958, 2.624, 24.515], [4.318, 2.102, 20.863], [9.71, 6.574, 24.863], [0.914, 1.66, 20.715], [9.709, 5.205, 23.395], [2.708, 5.211, 23.4], [6.03, 9.182, 19.481], [7.553, 10.298, 20.299], [6.212, 3.771, 24.934], [2.266, 7.844, 17.116], [2.659, 5.698, 21.19], [6.207, 6.577, 24.861], [0.96, 1.376, 22.928], [7.959, 2.622, 24.511], [3.395, 6.001, 18.716], [9.855, 0.304, 21.237], [9.707, 9.014, 24.921], [9.063, 0.478, 18.194], [9.75, 4.346, 19.385], [9.71, -0.039, 23.404], [0.715, 9.539, 15.352], [7.957, 6.618, 22.907], [2.561, 4.238, 19.43], [4.903, 9.788, 15.317], [2.284, 7.272, 14.307], [4.806, 0.058, 16.68], [3.822, 8.227, 20.312], [8.286, 5.729, 19.083], [8.015, 7.913, 13.428], [7.331, 6.704, 14.549], [6.342, 5.461, 21.29], [4.274, 9.22, 17.949], [2.374, 3.021, 21.148], [5.823, 1.633, 16.472], [4.542, 6.614, 16.361], [10.053, 10.448, 16.728], [5.637, 7.129, 18.779], [3.183, 0.815, 16.699], [10.485, 3.718, 14.893], [1.246, 7.883, 15.692], [2.54, 3.469, 17.216], [3.107, 1.81, 19.055], [10.32, 6.836, 15.845], [4.168, 7.222, 17.756], [9.157, 4.119, 15.637], [4.836, 0.248, 20.036], [8.242, 2.662, 16.123], [5.827, 6.549, 14.138], [0.563, 1.333, 16.677], [0.834, 2.969, 18.971], [7.493, 1.354, 17.216], [2.109, 1.947, 17.62]]}, "run_times": ["melt and quench of 2 cells with the learned potential PET-MAD, 64 runs (173 atoms): 3,516 to 6,441 s each on 4 vCPUs (AMD EPYC).", "r²SCAN relaxation, 128 runs (173 atoms): 107 to 1,546 s each on 16 vCPUs (AMD EPYC, Intel Xeon).", "HSE06 single point, 4 runs (173 atoms): 647 to 3,188 s each on 16 vCPUs (AMD EPYC, Intel Xeon)."]}